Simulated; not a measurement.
{"formula": "SrAgZn2Al", "space_group": "Imm2", "property": "optical response and colour of a metal", "method": {"name": "r²SCAN", "program": "dft", "known_error": "In our tests on 21 metals, its reflectance near 633 nm missed the measured one by 4 percentage points in the median, but by 19 to 28 in copper, TiN and AuAl₂, and in an earlier test by 38 in VN."}, "notes": ["The spectrum is that of independent particles, without local fields or spin–orbit coupling. The free electrons' damping isn't calculated, but taken as 0.1 eV. The transitions between bands are smeared by 0.1 eV, and their lifetimes, which would smooth peaks and dips, are left out.", "A reflectance is a flat surface's at normal incidence, and the colour is that of its mirror reflection in daylight. They and ε are means over polarisations. The film is free-standing and has that mean ε, and the sunlight is AM1.5G. The sphere is far smaller than the wavelength, and a value for a range is a mean over photon energy.", "r²SCAN puts the filled d bands of Ag too high, so any transitions from them begin too low, in a true metal by some tenths of an eV.", "The lowest plasmon is taken as the first energy at which ε₁ rises through zero with an ε₂ under 2, or under 5 if that zero is sharp. The strongest peak of energy loss can lie far higher. Over 8 eV ε₁ often grazes zero, so the plasmon can be many eV wide, and another zero could have counted. Its energy hasn't been tested against measurement."], "structure": {"cell": {"a": 4.355, "b": 4.351, "c": 11.143}, "sites": [["Sr", "2a", 0, 0, 0], ["Ag", "2a", 0, 0, 0.3797], ["Zn", "2a", 0, 0, 0.6202], ["Zn", "2b", 0, 0.5, 0.2413], ["Al", "2b", 0, 0.5, 0.7465]], "relaxed_in": "r²SCAN", "starting_structure": "a calculated one from the Alexandria database"}, "values": {"unscreened_plasma_energy_of_free_electrons_eV": 5.81, "least_unscreened_plasma_energy_over_polarisations_eV": 5.13, "polarisation_of_plasmon_and_onset": "along a", "lowest_plasmon_eV": 10.34, "interband_onset_eV": null, "reflectance_percent": {"450 nm": 62, "550 nm": 73, "633 nm": 69, "650 nm": 70}, "permittivity_at_633_nm": {"ε1": -13, "ε2": 17}, "interband_ε2": {"0.5 eV": 44, "0.75 eV": 21, "1 eV": 33, "1.25 eV": 34, "1.5 eV": 29, "2 eV": 16, "3 eV": 6.9, "5 eV": 3.6}, "plasmonic_quality_−ε1/ε2_at_633_nm": 0.77, "colour_CIELAB": {"L*": 88, "a*": -5, "b*": 7, "C*": 9}, "sunlight_absorbed_by_an_opaque_piece_percent": 29, "daylight_through_a_10_nm_film_percent": 28, "width_of_hyperbolic_range_eV": 0.0, "absorption_of_a_small_sphere_in_water_um2_per_um3": {"400 to 700 nm": 23, "700 to 1350 nm": 3.8}, "mean_interband_ε2_from_800_to_2500_nm": 31}, "ground_state": {"method": "r²SCAN", "program": "dft", "energy_above_hull_meV_per_atom": 50, "magnetic_order": "none"}, "notes_on_the_results": {"notes": ["The free electrons' plasma energy is 5.81 eV (6.2 along a, 6.0 along b and 5.1 along c). The plasmon is given for light polarised along a, where the crystal conducts best. With the transitions between bands, the lowest plasmon lies at 10.34 eV, where that polarisation's ε₁ rises through zero and ε₂, with the free electrons' part, is 0.81.", "Up to 8 eV, the mean ε₂ of the transitions between bands has local peaks of 38 at 1.2 eV and 7.8 at 3.6 eV. For light polarised along a, the ε₂ of the transitions between bands is already over 1 at 0.3 eV, the lowest energy that is looked at, so no onset is given. A clear window, in which it stays under 1 just above the plasmon, is looked for only where the plasmon lies under 5 eV.", "At 633 nm, depending on the polarisation, it reflects 72% along a, 67% along b and 70% along c, a contrast of 5 points.", "The absorption of a small sphere of it in water has no strong, clear peak between 0.5 and 5 eV, but rises to 142 μm² per μm³ by 5 eV. The sphere's plasmon needs ε₁ near −3.5 and a small ε₂.", "From 3.29 eV to 3.61 eV, ε₁ is negative for one polarisation and positive for another, and that is the widest of several such stretches. But to count as hyperbolic it has to be larger in size than ε₂ in both, and no such range is 0.05 eV wide. Within that stretch it comes nearest at 3.44 eV, where ε is −4.2 + 6.5i along a, −3.3 + 6.6i along b and 1.3 + 7.4i along c."]}, "run_times": {"this_property": ["r²SCAN single point with independent-particle optics (5 atoms, 576 k-points, 66 bands, k·p interpolation between the k-points): 80 s on 4 vCPUs (AMD EPYC)."]}}